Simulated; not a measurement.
{"material": "TaNi₂ on InGaP₂(001)", "family": "metallic compounds on III–V and II–VI semiconductors", "design": {"semiconductor": "InGaP2", "face": "(001)", "contact": "TaNi2"}, "name": "TaNi₂ on InGaP₂(001)", "semiconductor": "InGaP2", "semiconductor_face": "(001)", "contact": "TaNi2", "contact_structure": "relaxed from COD 1522278", "contact_space_group": "I4/mmm", "spin": "none, so any magnetic order is left out", "terminating_element": null, "segregated_element": null, "method": "Periodic cells of alternating semiconductor and contact, each with two interfaces and its own orientation of the contact, which takes the strain. The learned potential PET-MAD chose each cell's endings and arrangement. Our DFT code then relaxed all but the semiconductor's middle in r²SCAN (PAW, 480 eV). A barrier joins r²SCAN's Fermi level to the bulk's HSE06 band edges through the electrostatic potential in that middle, with spin–orbit coupling in the valence edge. It and the interface energy are means of the cell's two interfaces. The interface energy is against the bulk semiconductor and the strained contact, whose strain energy is the learned potential's, at the chemical potentials given, which are in the middle of any range that is left free, and against the pure element for any added atoms. That with no reservoir has each cell at the potentials that favour it least, of those that the two crystals allow with the difference between the two mixed elements held as given. A relaxation has settled once its forces are under 0.12 eV/Å and the next step promises under 0.03 eV, or once they are under 0.35 eV/Å and two steps have gained under 0.03 eV.", "check_against_measurements": {"summary": "This method failed its comparison with measurements on such contacts. Against 47 published barriers of cleanly laid contacts on III–V crystals, nearly all pure metals and two on an antimony-covered face, it was 0.30 eV off (root mean square), and 0.19 eV too low on average. The difference between two contacts on one crystal was 0.22 eV off, which is worse than the 0.17 eV of predicting none, though the difference between two semiconductors under one metal did beat that. These compounds, the ordered alloys and interface energies are unchecked. So these values are this method's, and aren't known to be a real contact's.", "properties": {}}, "notes": ["every interface is clean and at 0 K; the search lets the outer 3 to 4 Å of each crystal mix, which for a reactive metal can take up most or all of the contact, as that may be only 11 Å thick", "the search is short and can miss the lowest arrangement, and the barriers have no image lowering or band bending", "the k-mesh is shifted to leave out the zone's centre, so states at a band's very edge aren't sampled; a negative barrier means that the Fermi level lies in the band, and its size is rough", "VASP supplied the band edges' small steps from the k-mesh to the true extrema, and the spin–orbit shift", "the two mixed elements' chemical potentials differ as the energies of formation of InP and GaP do, or as nearly as the contact allows", "InGaP₂ is an ordered crystal, which stands for the alloy with equal parts"], "caution": "Some of these results are doubtful; see the notes after them.", "electron_barrier_eV": 0.78, "hole_barrier_eV": 0.96, "hse06_band_gap_eV": 1.73, "interface_energy_J_per_m2": 0.53, "interface_energy_with_no_reservoir_J_per_m2": 1.01, "values_are": "means over the cells", "cells_without_a_result": 0, "barrier_standard_error_eV": 0.1, "barrier_standard_error_is": "from the difference between a cell's two interfaces", "chemical_potentials_against_the_elements_eV": {"In": -0.35, "Ga": -0.64, "P": -0.35, "Ta": -0.48, "Ni": -0.24}, "cells": [{"contact_face": "(112)", "contact_strains_percent": [0.6, -0.6], "area_angstrom2": 80.1, "formula": "Ga20In20Ni55P47Ta24", "electron_barrier_eV": 0.76, "hole_barrier_eV": 0.97, "interface_energy_J_per_m2": 0.48, "rough_electron_barriers_at_the_semiconductors_upper_and_lower_faces_from_the_field_in_its_middle_eV": [0.57, 0.95], "k_mesh": [4, 4, 1], "largest_force_eV_per_angstrom": 0.098, "relaxation_settled": true, "thickest_mixed_layer_angstrom": 2.0, "contact_atoms": 79, "contact_atoms_over_3.6_angstrom_from_the_semiconductors": 37, "structure_from_the_learned_potential": {"lattice_angstrom": [[4.002, 8.004, 0.0], [-8.004, 4.002, 0.0], [2.318, -2.451, 36.004]], "species": ["Ta", "Ta", "Ta", "Ta", "Ni", "Ni", "Ni", "Ni", "Ni", "Ni", "Ni", "Ni", "Ta", "Ta", "Ta", "Ta", "Ni", "Ni", "P", "Ni", "Ni", "P", "P", "Ni", "Ni", "P", "P", "Ni", "P", "Ni", "In", "In", "In", "In", "In", "P", "P", "P", "P", "P", "Ga", "Ga", "Ga", "Ga", "Ga", "P", "P", "P", "P", "P", "In", "In", "In", "In", "In", "P", "P", "P", "P", "P", "Ga", "Ga", "Ga", "Ga", "Ga", "P", "P", "P", "P", "P", "In", "In", "In", "In", "In", "P", "P", "P", "P", "P", "Ga", "Ga", "Ga", "Ga", "Ga", "P", "P", "P", "P", "P", "In", "In", "In", "In", "In", "P", "P", "P", "P", "P", "Ga", "Ga", "Ga", "Ga", "Ga", "P", "Ni", "P", "Ni", "Ni", "P", "Ni", "Ni", "Ni", "P", "P", "P", "Ni", "Ta", "Ta", "Ta", "Ta", "Ni", "Ni", "Ni", "Ni", "Ni", "Ni", "Ni", "Ni", "Ta", "Ta", "Ta", "Ta", "Ni", "Ni", "Ni", "Ni", "Ni", "Ni", "Ni", "Ni", "Ta", "Ta", "Ta", "Ta", "Ni", "Ni", "Ni", "Ni", "Ni", "Ni", "Ni", "Ni", "Ta", "Ta", "Ta", "Ta", "Ni", "Ni", "Ni", "Ni", "Ni", "Ni", "Ni", "Ni"], "cartesian_positions_angstrom": [[1.946, 8.444, -15.258], [-4.068, 6.519, -15.23], [-0.094, 4.441, -15.2], [-2.064, 10.487, -15.101], [-4.017, 9.077, -14.601], [-0.073, 6.843, -14.498], [-1.981, 2.79, -14.435], [-5.912, 4.982, -14.396], [-2.176, 5.339, -14.139], [-6.067, 7.597, -14.096], [-0.14, 9.274, -14.04], [-4.051, 11.776, -13.989], [-4.003, 3.783, -13.238], [2.057, 6.15, -13.111], [0.228, 2.145, -12.972], [-2.082, 7.672, -12.964], [1.894, 8.963, -12.654], [-0.3, 5.286, -12.537], [-4.453, 8.188, -12.546], [-4.773, 6.075, -12.449], [-3.419, 10.032, -12.368], [-1.312, 10.029, -12.241], [0.246, 7.51, -12.174], [-1.823, 3.372, -12.053], [-6.319, 4.154, -11.936], [-2.68, 5.41, -11.878], [3.495, 7.842, -11.675], [1.636, 3.96, -11.633], [-0.254, 3.964, -10.744], [-0.459, 8.855, -10.574], [-1.92, 1.776, -10.016], [-5.969, 5.909, -10.006], [2.059, 5.883, -9.945], [-1.936, 6.81, -9.748], [-2.166, 10.782, -9.704], [-0.008, 9.873, -8.477], [-3.994, 6.097, -8.374], [0.024, 1.93, -8.339], [0.048, 6.037, -8.324], [-4.054, 10.017, -8.239], [-3.952, 4.033, -7.129], [-4.025, 7.996, -6.964], [-0.022, 0.012, -6.961], [-0.027, 3.974, -7.085], [0.024, 7.975, -6.982], [-5.954, 3.994, -5.753], [1.957, 4.003, -5.715], [1.998, 8.019, -5.671], [-2.005, 3.989, -5.749], [-1.995, 8.005, -5.706], [-2.001, 10.005, -4.164], [-6.003, 6.003, -4.164], [2.001, 6.003, -4.164], [-2.001, 2.001, -4.164], [-2.001, 6.003, -4.164], [0.0, 10.005, -2.616], [-4.002, 6.003, -2.616], [-4.002, 10.005, -2.616], [0.0, 2.001, -2.616], [0.0, 6.003, -2.616], [-4.002, 4.002, -1.308], [-4.002, 8.004, -1.308], [0.0, 0.0, -1.308], [0.0, 4.002, -1.308], [0.0, 8.004, -1.308], [-6.003, 4.002, 0.0], [2.001, 4.002, 0.0], [2.001, 8.004, 0.0], [-2.001, 4.002, 0.0], [-2.001, 8.004, 0.0], [-2.001, 10.005, 1.549], [-6.003, 6.003, 1.549], [2.001, 6.003, 1.549], [-2.001, 2.001, 1.549], [-2.001, 6.003, 1.549], [0.0, 10.005, 3.098], [-4.002, 6.003, 3.098], [-4.002, 10.005, 3.098], [0.0, 2.001, 3.098], [0.0, 6.003, 3.098], [-4.002, 4.002, 4.406], [-4.002, 8.004, 4.406], [0.0, 0.0, 4.406], [0.0, 4.002, 4.406], [0.0, 8.004, 4.406], [-6.018, 3.962, 5.69], [2.019, 4.038, 5.728], [2.012, 7.952, 5.741], [-2.01, 3.997, 5.723], [-2.001, 8.034, 5.719], [-5.975, 5.981, 7.16], [-1.95, 6.038, 7.237], [-2.02, 1.966, 7.252], [-1.936, 10.017, 7.298], [1.98, 5.982, 7.376], [-4.007, 5.791, 8.712], [0.059, 2.293, 8.748], [-3.933, 10.197, 8.883], [0.032, 9.872, 8.876], [-0.062, 5.988, 8.926], [-0.09, 0.287, 9.862], [-3.472, 3.953, 10.024], [-0.903, 4.074, 10.076], [-0.538, 7.95, 10.2], [-4.944, 6.944, 10.52], [-4.122, 9.095, 10.798], [0.673, 2.452, 11.032], [1.947, 8.094, 11.108], [-3.338, 1.937, 11.288], [-0.518, 5.976, 11.674], [-6.728, 4.28, 11.85], [-2.229, 8.091, 11.928], [2.024, 6.102, 12.012], [-4.451, 4.021, 12.191], [0.751, 4.262, 12.343], [-3.294, 6.121, 12.419], [-1.17, 9.985, 12.559], [-1.292, 1.488, 12.662], [-1.835, 3.972, 12.787], [-3.651, 10.144, 13.046], [0.373, 7.95, 13.07], [-5.739, 6.166, 13.062], [-1.595, 6.448, 13.866], [-5.599, 8.58, 13.912], [-3.495, 2.452, 13.96], [-7.516, 4.507, 14.002], [0.192, 3.04, 14.242], [2.35, 7.079, 14.367], [-3.736, 4.996, 14.367], [-1.681, 8.891, 14.438], [-3.652, 7.478, 15.016], [-5.589, 3.44, 15.094], [0.35, 5.479, 15.043], [-1.6, 1.471, 15.18], [0.323, 8.02, 15.632], [-3.72, 9.957, 15.578], [-1.762, 4.048, 15.442], [-5.804, 5.976, 15.542], [-5.652, 8.414, 16.428], [-1.621, 6.492, 16.385], [-7.606, 4.382, 16.492], [-3.58, 2.484, 16.493], [-3.714, 5.038, 16.925], [0.268, 2.996, 16.903], [-1.676, 9.011, 16.993], [2.298, 6.969, 16.958], [0.326, 5.433, 17.696], [-3.628, 7.526, 17.68], [-1.631, 1.409, 17.769], [-5.588, 3.507, 17.763], [-5.738, 6.086, 18.147], [-1.79, 3.976, 18.11], [-3.704, 10.065, 18.176], [0.26, 7.981, 18.243], [-3.677, 2.454, 18.994], [-7.633, 4.511, 18.977], [-1.694, 6.471, 18.9], [-5.689, 8.519, 18.941], [0.24, 3.111, 19.4], [-3.813, 4.987, 19.418], [2.273, 7.1, 19.471], [-1.765, 8.95, 19.519], [-5.612, 3.424, 20.436], [-1.592, 1.543, 20.317], [-3.74, 7.425, 20.296], [0.36, 5.535, 20.384]]}, "structure_relaxed_in_r2scan": {"lattice_angstrom": [[4.002, 8.004, 0.0], [-8.004, 4.002, 0.0], [2.329, -2.462, 36.001]], "species": ["Ta", "Ta", "Ta", "Ta", "Ni", "Ni", "Ni", "Ni", "Ni", "Ni", "Ni", "Ni", "Ta", "Ta", "Ta", "Ta", "Ni", "Ni", "P", "Ni", "Ni", "P", "P", "Ni", "Ni", "P", "P", "Ni", "P", "Ni", "In", "In", "In", "In", "In", "P", "P", "P", "P", "P", "Ga", "Ga", "Ga", "Ga", "Ga", "P", "P", "P", "P", "P", "In", "In", "In", "In", "In", "P", "P", "P", "P", "P", "Ga", "Ga", "Ga", "Ga", "Ga", "P", "P", "P", "P", "P", "In", "In", "In", "In", "In", "P", "P", "P", "P", "P", "Ga", "Ga", "Ga", "Ga", "Ga", "P", "P", "P", "P", "P", "In", "In", "In", "In", "In", "P", "P", "P", "P", "P", "Ga", "Ga", "Ga", "Ga", "Ga", "P", "Ni", "P", "Ni", "Ni", "P", "Ni", "Ni", "Ni", "P", "P", "P", "Ni", "Ta", "Ta", "Ta", "Ta", "Ni", "Ni", "Ni", "Ni", "Ni", "Ni", "Ni", "Ni", "Ta", "Ta", "Ta", "Ta", "Ni", "Ni", "Ni", "Ni", "Ni", "Ni", "Ni", "Ni", "Ta", "Ta", "Ta", "Ta", "Ni", "Ni", "Ni", "Ni", "Ni", "Ni", "Ni", "Ni", "Ta", "Ta", "Ta", "Ta", "Ni", "Ni", "Ni", "Ni", "Ni", "Ni", "Ni", "Ni"], "cartesian_positions_angstrom": [[1.95, 8.455, -15.236], [-4.079, 6.526, -15.212], [-0.098, 4.452, -15.172], [-2.066, 10.482, -15.085], [-4.067, 9.099, -14.622], [-0.074, 6.873, -14.49], [-2.014, 2.811, -14.445], [-5.947, 5.016, -14.434], [-2.204, 5.363, -14.117], [-6.09, 7.607, -14.064], [-0.153, 9.284, -14.051], [-4.051, 11.795, -13.996], [-4.019, 3.786, -13.244], [2.07, 6.147, -13.123], [0.174, 2.167, -12.958], [-2.084, 7.687, -12.94], [1.873, 8.93, -12.654], [-0.299, 5.228, -12.54], [-4.428, 8.229, -12.536], [-4.695, 6.092, -12.505], [-3.354, 10.052, -12.413], [-1.258, 10.024, -12.233], [0.231, 7.453, -12.161], [-1.869, 3.326, -12.025], [-6.306, 4.218, -11.974], [-2.646, 5.369, -11.85], [3.514, 7.831, -11.699], [1.675, 3.992, -11.658], [-0.212, 3.837, -10.744], [-0.409, 8.852, -10.568], [-1.895, 1.705, -9.997], [-5.96, 5.919, -10.034], [2.019, 5.846, -9.92], [-1.939, 6.856, -9.746], [-2.157, 10.794, -9.735], [-0.012, 9.894, -8.475], [-3.991, 6.1, -8.387], [0.036, 1.918, -8.326], [0.017, 6.036, -8.312], [-4.049, 10.01, -8.256], [-3.952, 4.027, -7.142], [-4.028, 7.996, -6.972], [-0.019, -0.005, -6.956], [-0.034, 3.973, -7.078], [0.015, 7.987, -6.987], [-5.954, 3.993, -5.748], [1.958, 4.003, -5.711], [1.993, 8.018, -5.67], [-2.013, 3.992, -5.741], [-2.004, 8.006, -5.7], [-2.001, 10.005, -4.164], [-6.003, 6.003, -4.164], [2.001, 6.003, -4.164], [-2.001, 2.001, -4.164], [-2.001, 6.003, -4.164], [0.0, 10.005, -2.616], [-4.002, 6.003, -2.616], [-4.002, 10.005, -2.616], [0.0, 2.001, -2.616], [0.0, 6.003, -2.616], [-4.002, 4.002, -1.308], [-4.002, 8.004, -1.308], [0.0, 0.0, -1.308], [0.0, 4.002, -1.308], [0.0, 8.004, -1.308], [-6.003, 4.002, 0.0], [2.001, 4.002, 0.0], [2.001, 8.004, 0.0], [-2.001, 4.002, 0.0], [-2.001, 8.004, 0.0], [-2.001, 10.005, 1.549], [-6.003, 6.003, 1.549], [2.001, 6.003, 1.549], [-2.001, 2.001, 1.549], [-2.001, 6.003, 1.549], [0.0, 10.005, 3.098], [-4.002, 6.003, 3.098], [-4.002, 10.005, 3.098], [0.0, 2.001, 3.098], [0.0, 6.003, 3.098], [-4.002, 4.002, 4.406], [-4.002, 8.004, 4.406], [0.0, 0.0, 4.406], [0.0, 4.002, 4.406], [0.0, 8.004, 4.406], [-6.019, 3.962, 5.687], [2.02, 4.037, 5.721], [2.017, 7.962, 5.738], [-2.012, 3.989, 5.72], [-2.005, 8.047, 5.712], [-5.985, 5.978, 7.162], [-1.977, 6.04, 7.216], [-2.024, 1.965, 7.275], [-1.935, 10.022, 7.312], [1.987, 5.987, 7.368], [-4.021, 5.816, 8.724], [0.07, 2.31, 8.758], [-3.933, 10.211, 8.889], [0.027, 9.879, 8.887], [-0.074, 6.006, 8.863], [-0.13, 0.311, 9.872], [-3.501, 3.969, 10.044], [-0.887, 4.12, 10.075], [-0.542, 7.937, 10.197], [-4.973, 6.989, 10.498], [-4.109, 9.119, 10.808], [0.71, 2.486, 11.032], [1.891, 8.084, 11.067], [-3.308, 1.988, 11.316], [-0.496, 5.966, 11.736], [-6.736, 4.284, 11.874], [-2.239, 8.064, 11.933], [2.082, 6.117, 12.023], [-4.46, 4.021, 12.213], [0.786, 4.295, 12.373], [-3.326, 6.102, 12.434], [-1.147, 9.951, 12.566], [-1.298, 1.456, 12.659], [-1.819, 3.941, 12.795], [-3.619, 10.131, 13.062], [0.4, 7.959, 13.082], [-5.738, 6.182, 13.079], [-1.601, 6.443, 13.856], [-5.597, 8.613, 13.917], [-3.518, 2.471, 13.982], [-7.52, 4.527, 14.004], [0.199, 3.05, 14.26], [2.388, 7.079, 14.408], [-3.709, 4.975, 14.399], [-1.658, 8.867, 14.468], [-3.663, 7.474, 14.968], [-5.608, 3.445, 15.08], [0.333, 5.491, 15.029], [-1.623, 1.476, 15.169], [0.342, 7.999, 15.672], [-3.711, 9.924, 15.615], [-1.754, 4.021, 15.476], [-5.788, 5.926, 15.6], [-5.679, 8.407, 16.399], [-1.65, 6.517, 16.339], [-7.652, 4.36, 16.454], [-3.614, 2.486, 16.474], [-3.71, 5.032, 16.937], [0.276, 2.985, 16.919], [-1.68, 9.012, 17.004], [2.295, 6.951, 16.974], [0.305, 5.451, 17.657], [-3.657, 7.522, 17.632], [-1.651, 1.418, 17.734], [-5.621, 3.519, 17.714], [-5.723, 6.078, 18.2], [-1.776, 3.962, 18.167], [-3.696, 10.049, 18.212], [0.272, 7.977, 18.287], [-3.692, 2.462, 18.994], [-7.651, 4.506, 18.961], [-1.702, 6.474, 18.893], [-5.707, 8.513, 18.944], [0.244, 3.086, 19.428], [-3.782, 4.989, 19.457], [2.283, 7.076, 19.503], [-1.743, 8.943, 19.553], [-5.629, 3.444, 20.418], [-1.611, 1.555, 20.284], [-3.761, 7.433, 20.264], [0.331, 5.516, 20.384]]}}, {"contact_face": "(001)", "contact_strains_percent": [0.6, 0.6], "area_angstrom2": 80.1, "formula": "Ga19In20Ni65P46Ta24", "electron_barrier_eV": 0.82, "hole_barrier_eV": 0.91, "interface_energy_J_per_m2": 0.74, "rough_electron_barriers_at_the_semiconductors_upper_and_lower_faces_from_the_field_in_its_middle_eV": [0.64, 1.01], "depth_of_the_deepest_atom_whose_bonding_differs_from_the_bulks_angstrom": 4.2, "k_mesh": [4, 4, 1], "largest_force_eV_per_angstrom": 0.116, "relaxation_settled": true, "thickest_mixed_layer_angstrom": 2.4, "contact_atoms": 89, "contact_atoms_over_3.6_angstrom_from_the_semiconductors": 42, "structure_from_the_learned_potential": {"lattice_angstrom": [[4.002, 8.004, 0.0], [-8.004, 4.002, 0.0], [-0.158, 3.17, 37.173]], "species": ["Ta", "Ta", "Ta", "Ta", "Ta", "Ta", "Ta", "Ta", "Ni", "Ni", "Ni", "Ni", "Ni", "Ni", "Ni", "Ni", "P", "P", "P", "Ni", "Ni", "Ni", "Ni", "P", "Ni", "Ni", "P", "Ni", "Ni", "P", "In", "In", "In", "In", "In", "P", "P", "P", "P", "P", "Ga", "Ga", "Ga", "Ga", "Ga", "P", "P", "P", "P", "P", "In", "In", "In", "In", "In", "P", "P", "P", "P", "P", "Ga", "Ga", "Ga", "Ga", "Ga", "P", "P", "P", "P", "P", "In", "In", "In", "In", "In", "P", "P", "P", "P", "P", "Ga", "Ga", "Ga", "Ga", "Ga", "P", "P", "P", "P", "P", "In", "In", "In", "In", "In", "P", "P", "P", "P", "P", "Ga", "Ni", "Ga", "Ga", "Ga", "Ni", "Ni", "Ni", "P", "Ni", "Ni", "Ni", "Ni", "Ni", "P", "P", "P", "Ni", "P", "Ni", "Ni", "Ni", "Ni", "Ni", "Ni", "Ni", "Ta", "Ta", "Ta", "Ta", "Ta", "Ta", "Ta", "Ta", "Ni", "Ni", "Ni", "Ni", "Ni", "Ni", "Ni", "Ni", "Ni", "Ni", "Ni", "Ni", "Ni", "Ni", "Ni", "Ni", "Ta", "Ta", "Ta", "Ta", "Ta", "Ta", "Ta", "Ta", "Ni", "Ni", "Ni", "Ni", "Ni", "Ni", "Ni", "Ni", "Ni", "Ni", "Ni", "Ni", "Ni", "Ni", "Ni", "Ni"], "cartesian_positions_angstrom": [[-2.135, 9.009, -15.157], [-0.24, 3.012, -15.142], [-1.312, 6.055, -15.048], [-7.254, 4.088, -14.984], [-3.294, 2.096, -14.945], [-5.31, 8.095, -14.857], [1.811, 7.048, -14.872], [-4.235, 5.124, -14.793], [-3.151, 7.315, -13.779], [-0.271, 7.936, -13.732], [-1.284, 1.282, -13.712], [-5.44, 2.885, -13.727], [0.399, 4.92, -13.643], [-6.404, 6.124, -13.637], [-3.873, 9.921, -13.558], [-1.924, 3.916, -13.522], [2.129, 5.801, -12.652], [-3.926, 3.943, -12.524], [-4.001, 11.934, -12.498], [-3.416, 1.85, -12.345], [-1.487, 6.103, -12.326], [-1.989, 9.026, -12.188], [-4.348, 6.041, -12.089], [-3.967, 8.164, -11.908], [1.869, 7.788, -11.808], [-6.029, 4.266, -11.794], [-0.488, 4.171, -11.755], [1.789, 3.89, -11.712], [-0.033, 2.069, -11.715], [-0.325, 7.838, -11.539], [-2.002, 10.414, -9.994], [-2.021, 1.726, -9.987], [-2.012, 5.94, -9.867], [-6.029, 5.964, -9.892], [1.958, 5.966, -9.851], [-4.01, 2.04, -8.386], [-3.973, 10.022, -8.37], [-0.043, 1.978, -8.322], [-4.018, 6.006, -8.315], [-0.027, 5.993, -8.271], [-3.981, 3.99, -7.018], [-3.979, 8.035, -7.039], [-0.012, -0.014, -7.017], [-0.009, 3.976, -7.004], [-0.008, 8.043, -7.036], [-5.998, 3.997, -5.723], [2.017, 3.998, -5.728], [1.991, 8.006, -5.716], [-2.001, 4.0, -5.698], [-1.996, 8.012, -5.717], [-2.001, 10.005, -4.164], [-6.003, 6.003, -4.164], [2.001, 6.003, -4.164], [-2.001, 2.001, -4.164], [-2.001, 6.003, -4.164], [0.0, 10.005, -2.616], [-4.002, 6.003, -2.616], [-4.002, 10.005, -2.616], [0.0, 2.001, -2.616], [0.0, 6.003, -2.616], [-4.002, 4.002, -1.308], [-4.002, 8.004, -1.308], [0.0, 0.0, -1.308], [0.0, 4.002, -1.308], [0.0, 8.004, -1.308], [-6.003, 4.002, 0.0], [2.001, 4.002, 0.0], [2.001, 8.004, 0.0], [-2.001, 4.002, 0.0], [-2.001, 8.004, 0.0], [-2.001, 10.005, 1.549], [-6.003, 6.003, 1.549], [2.001, 6.003, 1.549], [-2.001, 2.001, 1.549], [-2.001, 6.003, 1.549], [0.0, 10.005, 3.098], [-4.002, 6.003, 3.098], [-4.002, 10.005, 3.098], [0.0, 2.001, 3.098], [0.0, 6.003, 3.098], [-4.002, 4.002, 4.406], [-4.002, 8.004, 4.406], [0.0, 0.0, 4.406], [0.0, 4.002, 4.406], [0.0, 8.004, 4.406], [-5.995, 4.081, 5.713], [1.994, 4.001, 5.741], [1.981, 7.995, 5.706], [-1.988, 3.98, 5.721], [-1.991, 7.967, 5.712], [-1.995, 10.042, 7.158], [1.874, 6.02, 7.259], [-2.151, 1.97, 7.271], [-1.83, 5.965, 7.298], [-5.879, 6.051, 7.366], [-0.062, 2.017, 8.646], [-3.999, 9.692, 8.727], [-3.808, 5.796, 8.898], [-0.14, 9.808, 8.854], [-0.026, 6.504, 9.22], [-3.941, 11.998, 9.772], [2.066, 6.114, 9.865], [-3.01, 7.75, 10.021], [-4.339, 3.664, 10.178], [-0.434, 4.4, 10.278], [-0.688, 8.301, 10.41], [-0.253, 2.188, 10.879], [-3.632, 9.992, 10.874], [-6.07, 6.29, 11.222], [-3.898, 5.622, 11.348], [2.538, 7.895, 11.661], [-6.262, 4.112, 11.692], [0.247, 6.353, 11.648], [-4.646, 7.944, 11.79], [-1.577, 9.848, 11.858], [-2.201, 1.92, 11.965], [-1.854, 5.729, 12.132], [0.999, 4.045, 12.285], [2.362, 5.811, 12.225], [-2.278, 7.817, 12.55], [-4.005, 3.139, 12.795], [-1.358, 3.766, 12.946], [0.383, 8.46, 12.99], [-0.186, 1.409, 13.186], [-3.423, 10.204, 13.171], [-5.553, 6.162, 13.268], [-3.333, 5.334, 14.248], [-0.42, 6.189, 14.241], [2.529, 7.279, 14.362], [-4.483, 8.239, 14.386], [-6.355, 4.179, 14.457], [-1.419, 9.318, 14.492], [-2.359, 2.144, 14.559], [0.592, 3.302, 14.619], [0.458, 8.139, 15.669], [1.652, 5.351, 15.709], [-3.566, 10.237, 15.708], [-2.342, 7.314, 15.625], [-1.535, 4.217, 15.684], [-0.258, 1.182, 15.746], [-5.422, 6.158, 15.74], [-4.245, 3.354, 15.645], [-1.441, 9.381, 16.997], [-0.429, 6.122, 16.959], [2.525, 7.37, 17.019], [-4.405, 8.168, 16.98], [-3.385, 5.365, 16.977], [-2.35, 2.114, 17.04], [0.571, 3.306, 17.073], [-6.326, 4.106, 17.012], [-3.476, 10.247, 18.299], [-2.385, 7.266, 18.278], [0.53, 8.233, 18.303], [1.626, 5.259, 18.322], [-5.422, 6.242, 18.312], [-4.324, 3.245, 18.294], [-1.45, 4.221, 18.311], [-0.336, 1.22, 18.344], [-1.496, 9.327, 19.595], [-0.387, 6.181, 19.57], [2.489, 7.325, 19.649], [-4.338, 8.206, 19.613], [-3.457, 5.3, 19.602], [-2.3, 2.124, 19.629], [0.544, 3.316, 19.64], [-6.3, 4.166, 19.568], [-3.58, 10.265, 20.895], [-2.429, 7.237, 20.935], [0.524, 8.297, 20.93], [1.745, 5.234, 20.934], [-5.427, 6.34, 20.912], [-4.215, 3.18, 20.889], [-1.543, 4.195, 20.904], [-0.326, 1.195, 20.961]]}, "structure_relaxed_in_r2scan": {"lattice_angstrom": [[4.002, 8.004, 0.0], [-8.004, 4.002, 0.0], [-0.159, 3.188, 37.157]], "species": ["Ta", "Ta", "Ta", "Ta", "Ta", "Ta", "Ta", "Ta", "Ni", "Ni", "Ni", "Ni", "Ni", "Ni", "Ni", "Ni", "P", "P", "P", "Ni", "Ni", "Ni", "Ni", "P", "Ni", "Ni", "P", "Ni", "Ni", "P", "In", "In", "In", "In", "In", "P", "P", "P", "P", "P", "Ga", "Ga", "Ga", "Ga", "Ga", "P", "P", "P", "P", "P", "In", "In", "In", "In", "In", "P", "P", "P", "P", "P", "Ga", "Ga", "Ga", "Ga", "Ga", "P", "P", "P", "P", "P", "In", "In", "In", "In", "In", "P", "P", "P", "P", "P", "Ga", "Ga", "Ga", "Ga", "Ga", "P", "P", "P", "P", "P", "In", "In", "In", "In", "In", "P", "P", "P", "P", "P", "Ga", "Ni", "Ga", "Ga", "Ga", "Ni", "Ni", "Ni", "P", "Ni", "Ni", "Ni", "Ni", "Ni", "P", "P", "P", "Ni", "P", "Ni", "Ni", "Ni", "Ni", "Ni", "Ni", "Ni", "Ta", "Ta", "Ta", "Ta", "Ta", "Ta", "Ta", "Ta", "Ni", "Ni", "Ni", "Ni", "Ni", "Ni", "Ni", "Ni", "Ni", "Ni", "Ni", "Ni", "Ni", "Ni", "Ni", "Ni", "Ta", "Ta", "Ta", "Ta", "Ta", "Ta", "Ta", "Ta", "Ni", "Ni", "Ni", "Ni", "Ni", "Ni", "Ni", "Ni", "Ni", "Ni", "Ni", "Ni", "Ni", "Ni", "Ni", "Ni"], "cartesian_positions_angstrom": [[-2.143, 9.018, -15.168], [-0.239, 2.98, -15.138], [-1.283, 6.039, -15.054], [-7.247, 4.064, -14.976], [-3.279, 2.069, -14.986], [-5.28, 8.06, -14.829], [1.782, 7.037, -14.859], [-4.23, 5.104, -14.795], [-3.089, 7.306, -13.766], [-0.306, 7.98, -13.734], [-1.288, 1.235, -13.74], [-5.371, 2.918, -13.768], [0.421, 4.842, -13.663], [-6.421, 6.097, -13.642], [-3.912, 9.944, -13.584], [-1.948, 3.942, -13.566], [2.102, 5.798, -12.643], [-3.912, 3.958, -12.438], [-4.004, 11.932, -12.451], [-3.376, 1.867, -12.38], [-1.411, 6.073, -12.373], [-1.995, 9.135, -12.19], [-4.36, 6.069, -12.142], [-3.984, 8.215, -11.956], [1.837, 7.792, -11.77], [-6.013, 4.242, -11.796], [-0.504, 4.146, -11.774], [1.773, 3.866, -11.706], [-0.088, 2.052, -11.758], [-0.386, 7.878, -11.547], [-2.007, 10.41, -9.962], [-2.001, 1.681, -9.941], [-2.006, 5.965, -9.917], [-6.043, 5.964, -9.889], [1.951, 5.949, -9.848], [-4.004, 2.043, -8.375], [-3.985, 10.023, -8.36], [-0.036, 1.974, -8.292], [-4.009, 6.013, -8.335], [-0.041, 5.985, -8.279], [-3.974, 4.001, -7.022], [-3.98, 8.025, -7.043], [-0.015, -0.017, -7.002], [-0.011, 3.982, -6.999], [-0.014, 8.035, -7.039], [-5.993, 3.999, -5.718], [2.016, 3.997, -5.724], [1.981, 8.006, -5.709], [-2.001, 4.004, -5.692], [-2.0, 8.011, -5.713], [-2.001, 10.005, -4.164], [-6.003, 6.003, -4.164], [2.001, 6.003, -4.164], [-2.001, 2.001, -4.164], [-2.001, 6.003, -4.164], [0.0, 10.005, -2.616], [-4.002, 6.003, -2.616], [-4.002, 10.005, -2.616], [0.0, 2.001, -2.616], [0.0, 6.003, -2.616], [-4.002, 4.002, -1.308], [-4.002, 8.004, -1.308], [0.0, 0.0, -1.308], [0.0, 4.002, -1.308], [0.0, 8.004, -1.308], [-6.003, 4.002, 0.0], [2.001, 4.002, 0.0], [2.001, 8.004, 0.0], [-2.001, 4.002, 0.0], [-2.001, 8.004, 0.0], [-2.001, 10.005, 1.549], [-6.003, 6.003, 1.549], [2.001, 6.003, 1.549], [-2.001, 2.001, 1.549], [-2.001, 6.003, 1.549], [0.0, 10.005, 3.098], [-4.002, 6.003, 3.098], [-4.002, 10.005, 3.098], [0.0, 2.001, 3.098], [0.0, 6.003, 3.098], [-4.002, 4.002, 4.406], [-4.002, 8.004, 4.406], [0.0, 0.0, 4.406], [0.0, 4.002, 4.406], [0.0, 8.004, 4.406], [-5.998, 4.088, 5.722], [1.992, 4.006, 5.736], [1.98, 8.003, 5.71], [-1.989, 3.976, 5.719], [-1.993, 7.976, 5.707], [-2.006, 10.044, 7.163], [1.85, 6.02, 7.26], [-2.169, 1.974, 7.285], [-1.808, 5.966, 7.284], [-5.879, 6.067, 7.377], [-0.072, 2.017, 8.66], [-4.016, 9.697, 8.726], [-3.782, 5.792, 8.868], [-0.165, 9.829, 8.872], [-0.046, 6.48, 9.236], [-3.897, 12.018, 9.792], [2.029, 6.107, 9.841], [-3.085, 7.78, 10.007], [-4.4, 3.704, 10.167], [-0.484, 4.4, 10.291], [-0.749, 8.307, 10.392], [-0.248, 2.195, 10.895], [-3.65, 10.027, 10.884], [-6.059, 6.353, 11.203], [-3.871, 5.665, 11.317], [2.479, 7.896, 11.619], [-6.236, 4.147, 11.71], [0.229, 6.403, 11.645], [-4.614, 7.959, 11.878], [-1.599, 9.874, 11.862], [-2.222, 1.908, 11.982], [-1.834, 5.716, 12.149], [1.019, 4.095, 12.244], [2.377, 5.829, 12.246], [-2.238, 7.82, 12.51], [-4.022, 3.112, 12.83], [-1.325, 3.739, 12.884], [0.421, 8.424, 13.078], [-0.21, 1.36, 13.201], [-3.407, 10.169, 13.199], [-5.551, 6.154, 13.259], [-3.308, 5.326, 14.211], [-0.42, 6.18, 14.25], [2.536, 7.273, 14.369], [-4.463, 8.22, 14.407], [-6.345, 4.171, 14.462], [-1.407, 9.275, 14.499], [-2.354, 2.164, 14.567], [0.603, 3.285, 14.589], [0.506, 8.15, 15.687], [1.651, 5.324, 15.702], [-3.535, 10.246, 15.704], [-2.374, 7.275, 15.627], [-1.492, 4.243, 15.677], [-0.272, 1.175, 15.735], [-5.411, 6.192, 15.734], [-4.272, 3.322, 15.636], [-1.433, 9.339, 16.995], [-0.407, 6.16, 16.961], [2.553, 7.317, 17.02], [-4.402, 8.202, 16.988], [-3.404, 5.307, 16.964], [-2.336, 2.142, 17.044], [0.571, 3.268, 17.054], [-6.334, 4.153, 17.005], [-3.445, 10.244, 18.296], [-2.398, 7.255, 18.267], [0.564, 8.229, 18.301], [1.613, 5.251, 18.316], [-5.409, 6.247, 18.301], [-4.343, 3.238, 18.275], [-1.434, 4.227, 18.294], [-0.36, 1.219, 18.345], [-1.441, 9.292, 19.582], [-0.41, 6.206, 19.569], [2.544, 7.284, 19.653], [-4.368, 8.221, 19.598], [-3.431, 5.272, 19.582], [-2.343, 2.147, 19.619], [0.562, 3.294, 19.633], [-6.328, 4.19, 19.559], [-3.537, 10.237, 20.899], [-2.467, 7.248, 20.92], [0.602, 8.276, 20.93], [1.725, 5.236, 20.931], [-5.393, 6.348, 20.895], [-4.24, 3.196, 20.878], [-1.512, 4.174, 20.885], [-0.397, 1.214, 20.96]]}}, {"contact_face": "(101)", "contact_strains_percent": [1.8, -5.1], "area_angstrom2": 64.1, "formula": "Ga18In16Ni50P36Ta20", "electron_barrier_eV": 0.74, "hole_barrier_eV": 0.99, "interface_energy_J_per_m2": 0.36, "rough_electron_barriers_at_the_semiconductors_upper_and_lower_faces_from_the_field_in_its_middle_eV": [0.62, 0.87], "k_mesh": [4, 4, 1], "largest_force_eV_per_angstrom": 0.058, "relaxation_settled": true, "thickest_mixed_layer_angstrom": 0.0, "contact_atoms": 70, "contact_atoms_over_3.6_angstrom_from_the_semiconductors": 38, "structure_from_the_learned_potential": {"lattice_angstrom": [[-8.004, 0.0, 0.0], [-4.002, -8.004, 0.0], [3.376, 1.049, 37.815]], "species": ["Ni", "Ni", "Ni", "Ni", "Ni", "Ta", "Ta", "Ta", "Ta", "Ta", "Ni", "Ni", "Ni", "Ni", "Ni", "Ni", "Ni", "Ni", "Ni", "Ni", "P", "P", "P", "P", "Ga", "In", "In", "In", "In", "P", "P", "P", "P", "Ga", "Ga", "Ga", "Ga", "P", "P", "P", "P", "In", "In", "In", "In", "P", "P", "P", "P", "Ga", "Ga", "Ga", "Ga", "P", "P", "P", "P", "In", "In", "In", "In", "P", "P", "P", "P", "Ga", "Ga", "Ga", "Ga", "P", "P", "P", "P", "In", "In", "In", "In", "P", "P", "P", "P", "Ga", "Ga", "Ga", "Ga", "Ga", "P", "P", "P", "P", "Ni", "Ni", "Ni", "Ni", "Ni", "Ni", "Ni", "Ni", "Ni", "Ni", "Ta", "Ta", "Ta", "Ta", "Ta", "Ni", "Ni", "Ni", "Ni", "Ni", "Ni", "Ni", "Ni", "Ni", "Ni", "Ta", "Ta", "Ta", "Ta", "Ta", "Ni", "Ni", "Ni", "Ni", "Ni", "Ni", "Ni", "Ni", "Ni", "Ni", "Ta", "Ta", "Ta", "Ta", "Ta", "Ni", "Ni", "Ni", "Ni", "Ni"], "cartesian_positions_angstrom": [[-2.85, -5.188, -15.436], [-6.854, -6.809, -15.44], [-6.858, -0.448, -15.43], [-6.856, -3.544, -15.427], [-2.853, -1.995, -15.42], [-5.174, -5.177, -14.483], [-9.175, -6.821, -14.482], [-9.16, -3.57, -14.474], [-1.157, -0.422, -14.476], [-5.172, -1.995, -14.439], [-7.445, -5.175, -13.5], [-3.442, -6.825, -13.501], [-3.444, -3.581, -13.477], [-3.443, -0.414, -13.475], [-7.382, -1.998, -13.343], [-9.712, -5.271, -12.349], [-5.709, -6.728, -12.347], [-1.654, -1.995, -12.313], [-5.794, -3.804, -12.033], [-5.792, -0.194, -12.04], [-7.977, -6.827, -12.071], [-3.974, -5.17, -12.071], [-8.123, -3.649, -11.981], [-8.122, -0.346, -11.982], [-4.059, -1.998, -11.819], [-6.029, -1.994, -9.95], [-10.05, -6.435, -9.954], [-6.046, -5.569, -9.951], [-2.032, -2.006, -9.814], [-8.037, -5.986, -8.38], [-4.033, -6.011, -8.379], [-7.991, -1.996, -8.338], [-4.039, -1.997, -8.251], [-8.022, -4.02, -7.028], [-3.979, -4.031, -7.009], [-7.98, -7.965, -7.012], [-0.018, 0.027, -7.028], [-1.993, -4.006, -5.705], [-6.006, -4.014, -5.729], [-6.005, 0.011, -5.73], [-5.995, -8.001, -5.705], [-10.005, -6.003, -4.164], [-6.003, -6.003, -4.164], [-6.003, -2.001, -4.164], [-2.001, -2.001, -4.164], [-8.004, -6.003, -2.616], [-4.002, -6.003, -2.616], [-4.002, -2.001, -2.616], [-8.004, -2.001, -2.616], [-8.004, -4.002, -1.308], [-4.002, -4.002, -1.308], [-8.004, -8.004, -1.308], [0.0, 0.0, -1.308], [-2.001, -4.002, 0.0], [-6.003, -4.002, 0.0], [-6.003, 0.0, 0.0], [-6.003, -8.004, 0.0], [-10.005, -6.003, 1.549], [-6.003, -6.003, 1.549], [-6.003, -2.001, 1.549], [-2.001, -2.001, 1.549], [-8.004, -6.003, 3.098], [-4.002, -6.003, 3.098], [-4.002, -2.001, 3.098], [-8.004, -2.001, 3.098], [-8.004, -4.002, 4.406], [-4.002, -4.002, 4.406], [-8.004, -8.004, 4.406], [0.0, 0.0, 4.406], [-2.014, -3.999, 5.706], [-5.99, -4.01, 5.72], [-6.007, 0.004, 5.72], [-5.998, -8.015, 5.73], [-10.04, -5.984, 7.252], [-5.985, -2.0, 7.252], [-5.952, -6.009, 7.271], [-2.025, -2.02, 7.273], [-8.011, -6.02, 8.744], [-7.996, -2.035, 8.792], [-4.019, -2.025, 8.878], [-3.975, -6.028, 8.926], [-7.97, -4.048, 10.076], [-7.968, -7.976, 10.117], [-0.143, -0.105, 10.192], [-4.086, -4.011, 10.296], [-6.103, -7.41, 11.767], [-6.154, -4.177, 11.911], [-6.108, -0.909, 11.994], [-10.035, -5.702, 12.057], [-2.051, -2.529, 12.06], [-4.39, -2.642, 12.376], [-8.459, -4.108, 12.385], [-8.487, -7.391, 12.401], [-4.342, -5.572, 12.395], [-8.359, -0.984, 12.468], [-6.706, -5.712, 13.417], [-6.683, -2.595, 13.425], [-10.732, -7.307, 13.475], [-2.71, -0.995, 13.537], [-2.67, -4.109, 13.572], [-5.004, -7.325, 14.453], [-4.997, -0.951, 14.487], [-4.978, -4.145, 14.509], [-8.973, -5.749, 14.515], [-8.963, -2.538, 14.54], [-7.306, -7.342, 15.404], [-7.302, -0.922, 15.421], [-7.28, -4.155, 15.466], [-3.293, -5.761, 15.459], [-3.287, -2.541, 15.51], [-9.597, -7.361, 16.449], [-1.598, -0.905, 16.44], [-5.61, -2.525, 16.448], [-9.6, -4.161, 16.456], [-5.601, -5.767, 16.445], [-3.909, -7.35, 17.436], [-3.911, -0.931, 17.446], [-7.914, -2.538, 17.448], [-3.92, -4.15, 17.447], [-7.912, -5.754, 17.449], [-6.224, -7.341, 18.447], [-6.221, -0.943, 18.452], [-2.231, -2.547, 18.414], [-6.237, -4.151, 18.424], [-10.236, -5.75, 18.429], [-8.539, -7.331, 19.421], [-0.537, -0.949, 19.408], [-4.539, -2.562, 19.409], [-8.547, -4.152, 19.416], [-4.54, -5.736, 19.424], [-10.867, -7.343, 20.396], [-2.858, -0.949, 20.391], [-6.864, -2.553, 20.396], [-2.853, -4.144, 20.406], [-6.857, -5.745, 20.411], [-5.174, -7.369, 21.405], [-5.19, -0.949, 21.355], [-9.173, -2.53, 21.408], [-5.157, -4.139, 21.425], [-9.162, -5.754, 21.425]]}, "structure_relaxed_in_r2scan": {"lattice_angstrom": [[-8.004, 0.0, 0.0], [-4.002, -8.004, 0.0], [3.332, 1.059, 37.807]], "species": ["Ni", "Ni", "Ni", "Ni", "Ni", "Ta", "Ta", "Ta", "Ta", "Ta", "Ni", "Ni", "Ni", "Ni", "Ni", "Ni", "Ni", "Ni", "Ni", "Ni", "P", "P", "P", "P", "Ga", "In", "In", "In", "In", "P", "P", "P", "P", "Ga", "Ga", "Ga", "Ga", "P", "P", "P", "P", "In", "In", "In", "In", "P", "P", "P", "P", "Ga", "Ga", "Ga", "Ga", "P", "P", "P", "P", "In", "In", "In", "In", "P", "P", "P", "P", "Ga", "Ga", "Ga", "Ga", "P", "P", "P", "P", "In", "In", "In", "In", "P", "P", "P", "P", "Ga", "Ga", "Ga", "Ga", "Ga", "P", "P", "P", "P", "Ni", "Ni", "Ni", "Ni", "Ni", "Ni", "Ni", "Ni", "Ni", "Ni", "Ta", "Ta", "Ta", "Ta", "Ta", "Ni", "Ni", "Ni", "Ni", "Ni", "Ni", "Ni", "Ni", "Ni", "Ni", "Ta", "Ta", "Ta", "Ta", "Ta", "Ni", "Ni", "Ni", "Ni", "Ni", "Ni", "Ni", "Ni", "Ni", "Ni", "Ta", "Ta", "Ta", "Ta", "Ta", "Ni", "Ni", "Ni", "Ni", "Ni"], "cartesian_positions_angstrom": [[-2.846, -5.192, -15.432], [-6.852, -6.799, -15.441], [-6.86, -0.457, -15.437], [-6.857, -3.548, -15.428], [-2.858, -2.01, -15.423], [-5.182, -5.181, -14.488], [-9.187, -6.818, -14.49], [-9.164, -3.576, -14.493], [-1.166, -0.424, -14.502], [-5.176, -2.002, -14.44], [-7.463, -5.174, -13.512], [-3.465, -6.834, -13.522], [-3.454, -3.596, -13.508], [-3.46, -0.403, -13.524], [-7.415, -1.993, -13.37], [-9.721, -5.307, -12.362], [-5.717, -6.695, -12.35], [-1.682, -2.003, -12.35], [-5.806, -3.786, -12.04], [-5.813, -0.204, -12.022], [-7.99, -6.86, -12.052], [-3.991, -5.16, -12.047], [-8.176, -3.669, -11.965], [-8.19, -0.337, -11.978], [-4.064, -1.999, -11.826], [-5.996, -1.999, -9.936], [-10.038, -6.518, -9.947], [-6.043, -5.484, -9.952], [-2.011, -1.994, -9.829], [-8.03, -5.986, -8.386], [-4.029, -6.013, -8.393], [-7.982, -1.998, -8.337], [-4.019, -1.998, -8.244], [-8.017, -4.022, -7.035], [-3.966, -4.03, -7.014], [-7.968, -7.971, -7.013], [-0.014, 0.026, -7.036], [-1.985, -4.004, -5.698], [-6.0, -4.014, -5.73], [-6.0, 0.014, -5.729], [-5.986, -8.001, -5.699], [-10.005, -6.003, -4.164], [-6.003, -6.003, -4.164], [-6.003, -2.001, -4.164], [-2.001, -2.001, -4.164], [-8.004, -6.003, -2.616], [-4.002, -6.003, -2.616], [-4.002, -2.001, -2.616], [-8.004, -2.001, -2.616], [-8.004, -4.002, -1.308], [-4.002, -4.002, -1.308], [-8.004, -8.004, -1.308], [0.0, 0.0, -1.308], [-2.001, -4.002, 0.0], [-6.003, -4.002, 0.0], [-6.003, 0.0, 0.0], [-6.003, -8.004, 0.0], [-10.005, -6.003, 1.549], [-6.003, -6.003, 1.549], [-6.003, -2.001, 1.549], [-2.001, -2.001, 1.549], [-8.004, -6.003, 3.098], [-4.002, -6.003, 3.098], [-4.002, -2.001, 3.098], [-8.004, -2.001, 3.098], [-8.004, -4.002, 4.406], [-4.002, -4.002, 4.406], [-8.004, -8.004, 4.406], [0.0, 0.0, 4.406], [-2.013, -3.988, 5.705], [-5.989, -4.001, 5.721], [-6.004, 0.009, 5.716], [-5.998, -8.02, 5.729], [-10.034, -5.979, 7.249], [-5.976, -1.99, 7.266], [-5.938, -6.01, 7.271], [-2.027, -2.021, 7.296], [-7.997, -5.988, 8.733], [-7.985, -2.028, 8.811], [-4.021, -2.006, 8.903], [-3.967, -6.026, 8.91], [-7.981, -4.043, 10.09], [-7.952, -7.929, 10.116], [-0.198, -0.08, 10.172], [-4.106, -4.028, 10.28], [-6.07, -7.431, 11.763], [-6.097, -4.188, 11.899], [-6.046, -0.902, 11.976], [-10.0, -5.704, 12.018], [-2.024, -2.519, 12.05], [-4.356, -2.681, 12.402], [-8.454, -4.11, 12.39], [-8.457, -7.368, 12.422], [-4.293, -5.553, 12.417], [-8.305, -0.991, 12.483], [-6.679, -5.711, 13.414], [-6.656, -2.604, 13.438], [-10.696, -7.299, 13.508], [-2.677, -1.003, 13.562], [-2.634, -4.116, 13.614], [-4.99, -7.321, 14.434], [-4.979, -0.966, 14.477], [-4.96, -4.149, 14.502], [-8.957, -5.744, 14.514], [-8.948, -2.541, 14.54], [-7.303, -7.345, 15.37], [-7.296, -0.919, 15.396], [-7.263, -4.147, 15.468], [-3.292, -5.762, 15.455], [-3.286, -2.551, 15.504], [-9.618, -7.36, 16.406], [-1.62, -0.897, 16.395], [-5.628, -2.516, 16.424], [-9.618, -4.168, 16.434], [-5.621, -5.787, 16.42], [-3.927, -7.353, 17.43], [-3.928, -0.926, 17.435], [-7.936, -2.534, 17.442], [-3.941, -4.151, 17.438], [-7.93, -5.758, 17.444], [-6.233, -7.343, 18.428], [-6.232, -0.937, 18.424], [-2.243, -2.539, 18.391], [-6.252, -4.154, 18.39], [-10.249, -5.757, 18.4], [-8.556, -7.324, 19.435], [-0.557, -0.943, 19.414], [-4.559, -2.558, 19.411], [-8.567, -4.147, 19.413], [-4.56, -5.732, 19.425], [-10.884, -7.337, 20.378], [-2.873, -0.945, 20.377], [-6.879, -2.55, 20.374], [-2.865, -4.141, 20.384], [-6.866, -5.738, 20.392], [-5.191, -7.363, 21.417], [-5.211, -0.942, 21.352], [-9.192, -2.522, 21.414], [-5.175, -4.12, 21.425], [-9.176, -5.747, 21.432]]}}], "notes_on_the_results": {"notes": ["in cells 1 and 2 the two interfaces together are rich in the semiconductor's anions, as the search could choose among a face's endings and add atoms; a real contact with fewer to draw on could have another barrier", "in 2 of its 3 cells the two crystals have mixed, so the interface isn't abrupt: the barrier there is that of the mixed layer found, and not of the contact's own crystal and face, and the interface energy includes the heat of that reaction, as far as this thin cell and short search let it go", "the search could add or remove atoms at the chemical potentials given, as if from a reservoir, and the interface energy includes what that gained; had the two crystals been their only source, with pure elements left over or the alloy's proportions shifted, the same cells would give 1.01 J/m², or less if those elements reacted in turn", "along (001) this ordered alloy is a stack of pure planes, and the search tried only three of each face's four endings, so which parent compound's layer meets the contact, and a surplus of up to a plane, may come from that limit or from only a slight preference"]}, "run_times": ["structure search with the learned potential PET-MAD, 4 runs (140 to 185 atoms): 588 to 1,145 s each on 16 vCPUs (AMD EPYC).", "r²SCAN relaxation in our DFT code, 3 runs (140 to 174 atoms): 120 to 247 s each on 16 vCPUs (AMD EPYC).", "r²SCAN single point in our DFT code (166 atoms): 623 s on 60 vCPUs (AMD EPYC).", "r²SCAN single point in our DFT code (174 atoms): 205 s on 60 vCPUs (AMD EPYC).", "r²SCAN single point in our DFT code (140 atoms): 271 s on 16 vCPUs (Intel Xeon)."]}